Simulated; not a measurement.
{"formula": "InTaO4", "space_group": "I4_1md", "property": "spin–orbit splittings at the band edges", "method": {"name": "r²SCAN with spin–orbit coupling", "program": "dft", "known_error": "In our tests on 11 semiconductors with no atom heavier than tellurium, r²SCAN's split-off energies were typically 5% under the measured ones (in Carrier and Wei, arXiv:cond-mat/0403409), while its gaps are usually too narrow, and its spin splittings have had only one test against measurement (Sakano et al., arXiv:1205.3005)."}, "notes": ["The bands, and so the gap, were made self-consistent with spin–orbit coupling, with no atom moved.", "Coordinates of k are in the reciprocal axes of the conventional cell.", "The remaining notes are on the crystal's structure and ground state.", "In a wide-gap oxide of Ti, V, Nb, Ta, Mo or W, the gap in r²SCAN is typically 0 to 15% below the measured edge of absorption, by our tests."], "caution": "The crystal's structure or ground state is in some doubt; see the notes after the results.", "structure": {"cell": {"a": 6.779, "c": 6.429}, "sites": [["In", "4a", 0, 0, 0], ["Ta", "4a", 0, 0, 0.4913], ["O", "8b", 0, 0.1941, 0.2743], ["O", "8b", 0, 0.1989, 0.7317]], "relaxed_in": "r²SCAN", "starting_structure": "a calculated one from the Alexandria database"}, "values": {"r²SCAN_gap_without_the_coupling_eV": 3.3, "r²SCAN_gap_with_the_coupling_eV": 3.29, "valence_top_at": "near k = (0.02, 0, 0)", "conduction_bottom_at": "near k = (0.02, 0, 0)", "valence_spin_splitting_meV": 0, "valence_spin_splitting_coefficient_α_eV_Å": "under 0.05", "conduction_spin_splitting_meV": 5, "conduction_spin_splitting_coefficient_α_eV_Å": 0.14}, "ground_state": {"method": "r²SCAN", "program": "dft", "energy_above_hull_meV_per_atom": 64, "magnetic_order": "none"}, "notes_on_the_results": {"notes": ["Without the coupling, neither edge is a threefold level that lies clear of the other bands, so no split-off energy is given.", "Spins at the valence edge: the band's two branches lie within 1 meV of each other. Near Γ they have no splitting that is linear in k, or one with a coefficient under 0.05 eV Å. The fit gives about 0.005, which is too small to be resolved here.", "Spins at the conduction edge: the band's two branches lie 5.5 meV apart. The edge lies 0.019 Å⁻¹ from Γ, where time reversal makes them meet, and 1.3 meV lower than the band there. Near Γ they part by 2αk, with a linear coefficient α of 0.14 eV Å across [0 0 1] and next to nothing along it. The spins circle round the point at right angles to k, in Rashba's pattern. Their component along any one axis makes up at most 50% of their squared length, with each direction of k weighted by its splitting squared. Rashba's pattern makes up 100% of the spins' squared length, with the same weights.", "The remaining notes are on the crystal's structure and ground state.", "The crystal lies 64 meV per atom above another structure of this formula, a measured one (COD 4329321) in space group P2/c."]}, "run_times": {"this_property": ["r²SCAN+SOC single point with band energies (12 atoms, 4×4×4 k-mesh, with a search for the band edges over many further k-points): 16 s on 16 vCPUs (AMD EPYC)."]}}